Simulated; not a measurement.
{"formula": "SrAgAsO4", "space_group": "Cmcm", "property": "Seebeck coefficient against doping and temperature", "of": {"carriers": "holes"}, "method": {"name": "Boltzmann equation at a constant relaxation time, on HSE06's bands with spin–orbit coupling, as our own script fitted them to its levels and r²SCAN's", "program": "The DFT code and BoltzTraP2 26.3.1", "known_error": "In our only tests with gaps over 1 eV in r²SCAN, on three oxides and TiCoSb, whose gaps reach 2.2 eV, it fell short of all 14 measured coefficients, typically by a third."}, "notes": ["BoltzTraP2 interpolated the bands from 226 k-points that symmetry leaves distinct, and misses further points near the edges by about 1 meV.", "Each mass is that of one parabolic band with as many holes and the same conductivity or Seebeck coefficient.", "The values without an axis are for grains of all orientations side by side.", "While one sign of carrier conducts, the coefficient depends on how the relaxation time changes with energy, and not on its length. The second set of values has scattering in proportion to the density of states, which in doped crystals missed measurements by more, nearly always falling short, and sometimes had the wrong sign.", "Doping only moves the Fermi level in the static crystal's bands, which is crude at 10²¹ per cm³. Phonon drag and polarons are left out, and whether the crystal can be so doped or so heated isn't calculated.", "The remaining notes are on the crystal's structure and ground state.", "r²SCAN puts Cu's and Ag's filled d levels too high, so such a compound's gap is typically 0.8 to 1.5 eV too narrow, and can close."], "caution": "Some of these results are doubtful; see the notes after them.", "values": {"net_doping_per_cm3": [1e+18, 1e+19, 1e+20, 1e+21], "seebeck_coefficient_microvolt_per_K": {"300 K": [659, 461, 268, 110], "600 K": [753, 555, 358, 171], "900 K": [794, 596, 398, 203]}, "seebeck_coefficient_with_scattering_by_density_of_states_microvolt_per_K": {"300 K": [598, 400, 209, 68], "600 K": [701, 503, 307, 138], "900 K": [758, 560, 363, 178]}, "seebeck_coefficient_by_axis_microvolt_per_K": {"a": {"300 K": [686, 488, 294, 130], "600 K": [775, 577, 379, 186], "900 K": [808, 610, 412, 212]}, "b": {"300 K": [642, 444, 251, 94], "600 K": [731, 533, 336, 151], "900 K": [774, 575, 377, 184]}, "c": {"300 K": [665, 467, 273, 114], "600 K": [759, 561, 364, 176], "900 K": [800, 602, 404, 208]}}, "conductivity_over_relaxation_time_1e18_per_ohm_m_s": {"300 K": [0.018, 0.18, 1.8, 17], "600 K": [0.017, 0.17, 1.7, 16], "900 K": [0.016, 0.16, 1.6, 15]}, "conductivity_over_relaxation_time_by_axis_1e18_per_ohm_m_s": {"a": {"300 K": [0.004, 0.04, 0.41, 4.8], "600 K": [0.0046, 0.046, 0.46, 4.8], "900 K": [0.0046, 0.046, 0.47, 4.7]}, "b": {"300 K": [0.018, 0.18, 1.7, 14], "600 K": [0.014, 0.14, 1.4, 12], "900 K": [0.012, 0.12, 1.2, 11]}, "c": {"300 K": [0.033, 0.33, 3.3, 32], "600 K": [0.032, 0.32, 3.2, 31], "900 K": [0.03, 0.3, 3.0, 30]}}, "fermi_level_below_the_valence_band_top_eV": {"300 K": [-0.13, -0.07, -0.01, 0.09], "600 K": [-0.32, -0.2, -0.08, 0.06], "900 K": [-0.54, -0.36, -0.18, 0.02]}, "conductivity_mass_in_electron_masses": {"300 K": [1.5, 1.6, 1.6, 1.7], "600 K": [1.7, 1.7, 1.7, 1.8], "900 K": [1.8, 1.8, 1.8, 1.9]}, "seebeck_mass_in_electron_masses": {"300 K": [3.6, 3.6, 3.6, 4.0], "600 K": [3.7, 3.7, 3.7, 3.7], "900 K": [3.4, 3.4, 3.4, 3.3]}, "highest_power_factor_over_relaxation_time_1e10_W_per_m_K2_s": {"300 K": 21, "600 K": 47, "900 K": 62}, "doping_at_that_power_factor_per_cm3": {"300 K": 9e+20, "600 K": 1e+21, "900 K": 1e+21}, "seebeck_coefficient_at_that_power_factor_microvolt_per_K": {"300 K": 114, "600 K": 171, "900 K": 203}, "gap_of_these_bands_eV": 3.1}, "structure": {"cell": {"a": 6.1, "b": 9.677, "c": 7.206}, "sites": [["Ag", "4c", 0, 0.3146, 0.25], ["Sr", "4a", 0, 0, 0], ["As", "4c", 0, 0.647, 0.25], ["O", "8f", 0, 0.2521, 0.5593], ["O", "8g", 0.2231, 0.541, 0.25]], "relaxed_in": "r²SCAN", "starting_structure": "a calculated one, made by putting other elements into a structure from the Materials Project or the Crystallography Open Database and relaxing it with the learned potential PET-OMat"}, "ground_state": {"method": "r²SCAN", "program": "dft", "energy_above_hull_meV_per_atom": 37, "magnetic_order": "none"}, "notes_on_the_results": {"notes": ["The bands are r²SCAN's, corrected by a fit to HSE06's own levels at 38 k-points. Near the edges the fit misses a point that is left out of it by about 1 meV, on average.", "The bands have a gap of 3.10 eV, against a gap of 1.90 eV in r²SCAN with spin–orbit coupling.", "Within 0.3 eV of their top, the valence bands have maxima at the zone-boundary point k = (0, 1, 0.5) (one valley, shared by 2 bands). Here k is in the reciprocal axes of the conventional cell. Valleys with a barrier of under 15 meV between them count as one.", "The highest power factor is sought among the dopings of 10¹⁷ to 10²¹ per cm³ that give the coefficient the carriers' own sign, and leave the Fermi level within 0.5 eV of the gap. At 600 and 900 K it is still rising at one of those limits."]}, "run_times": {"this_property": ["r²SCAN+SOC single point with band energies, 7 runs (14 atoms, 48 k-points): from 7 s (bands at 8 k-points) to 47 s (bands at 78 k-points) on 16 vCPUs, summing to 2.2 min.", "Gaussian-process model of a hybrid's correction to the bands, 3 runs: 1 to 2 s each on 4 vCPUs (Intel Xeon), summing to 5 s.", "HSE06+SOC single point with band energies, 3 runs (14 atoms, 3×3×3 k-mesh, light settings): from 64 s (bands at 9 k-points) to 77 s (bands at 12 k-points) on 16 vCPUs (AMD EPYC), summing to 3.4 min.", "BoltzTraP2, band interpolation and Boltzmann transport (14 atoms, 7 bands, 226 irreducible k-points): 7 s on 4 vCPUs (Intel Xeon).", "BoltzTraP2, band interpolation and search for valleys (14 atoms, 7 bands, 226 irreducible k-points): 2 s on 4 vCPUs (Intel Xeon).", "Together these used 91 vCPU-minutes."]}}